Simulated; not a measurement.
{"formula": "LuZn2", "space_group": "Imma", "property": "relaxed structure and formation energy", "method": {"name": "r²SCAN", "program": "dft", "known_error": "On alloys and other crystals with few anions or none in our tests, it missed measured formation enthalpies by 0.05 eV per atom and volumes by 1.5% on average. Its competing phases and elements may have used one too. Put on one zero, their energies agreed within 0.13 meV per atom in nine of ten, but about one magnetic run in fifty ended in another state."}, "notes": ["A learned potential took the relaxation's first steps, and DFT finished it. No distortion of lower symmetry was looked for, except any that an order of spins or orbitals brings, so the crystal may be unstable against one.", "The hull is built from a list of measured and predicted phases of these elements, in the same method. Most of those were relaxed by a learned potential and then loosely by DFT, which in a few left the potential's cell as it was.", "The states at the Fermi level are averaged over about 0.1 eV.", "The formation energy is relative to hcp Lu (ferromagnetic in r²SCAN, unlike the real metal; the moments lower it by about 25 meV per atom) and hcp Zn."], "values": {"formation_energy_eV_per_atom": -0.419, "energy_above_hull_meV_per_atom": 0, "cohesive_energy_eV_per_atom": 2.84, "band_gap_eV": 0.0, "states_at_fermi_level_per_eV_per_atom": 0.44, "unenhanced_sommerfeld_coefficient_mJ_per_K2_per_mol_of_atoms": 1.03, "density_g_per_cm3": 9.15, "volume_Å3_per_atom": 18.5, "magnetic_order": "none", "dimensions_of_bonding": 3, "is_polar": false, "nearest_neighbours_Å": {"Zn–Zn": 2.51, "Lu–Zn": 2.98}, "neighbours": {"Lu": "12 Zn at 2.98 to 3.12 Å and 2 Lu at 3.44 Å", "Zn": "4 Zn (2 at 2.51, 1 at 2.54 and 1 at 2.88 Å) and 6 Lu at 2.98 to 3.12 Å"}, "lowest_mixture_of_other_formulas": [{"formula": "LuZn3", "space_group": "Pnma", "share_of_atoms": 0.667, "formation_energy_eV_per_atom": -0.372, "structure_is_from": "the Materials Project"}, {"formula": "LuZn", "space_group": "Pm-3m", "share_of_atoms": 0.333, "formation_energy_eV_per_atom": -0.38, "structure_is_from": "the Materials Project"}], "energy_above_that_mixture_meV_per_atom": -44}, "structure": {"cell": {"a": 4.355, "b": 6.825, "c": 7.47}, "sites": [["Lu", "4e", 0, 0.25, 0.027], ["Zn", "8h", 0, 0.0391, 0.6659]], "relaxed_in": "r²SCAN", "before_relaxation": {"source": "a calculated one from the Materials Project", "space_group": "Imma", "cell": {"a": 4.367, "b": 6.805, "c": 7.472}, "sites": [["Lu", "4e", 0, 0.25, 0.0273], ["Zn", "8h", 0, 0.0404, 0.666]]}}, "notes_on_the_results": {"notes": ["Another structure of this formula, one built by analogy with a form of LuCd₂, in space group P6/mmm, lies 8 meV per atom above the crystal.", "The relaxed crystal is itself among the listed phases, one from the Materials Project, and the Materials Project or the COD lists a sample in its space group.", "No lower state came from starting with parallel or opposed spins."]}, "run_times": {"relaxation_and_ground_state": ["r²SCAN single point, 10 runs: from 8 s (6 atoms, 288 k-points, light settings) to 20 s (6 atoms, 288 k-points, spin-polarised, light settings) on 4 vCPUs (AMD EPYC), summing to 2.3 min.", "r²SCAN single point, 2 runs (12 atoms, 160 k-points, spin-polarised, light settings): 9 to 11 s each on 16 vCPUs (AMD EPYC).", "r²SCAN relaxation (6 atoms, 360 k-points, 6 steps): 23 s on 4 vCPUs (AMD EPYC).", "r²SCAN relaxation (6 atoms, 768 k-points, 4 steps): 11 s on 16 vCPUs (AMD EPYC).", "r²SCAN single point with band energies (6 atoms, 500 k-points, bands at 317 k-points): 10 s on 16 vCPUs (AMD EPYC).", "Together these used 22 vCPU-minutes."]}}